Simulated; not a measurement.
{"formula": "Y8Ge3Te4Se", "space_group": "R-3m", "property": "electric field gradients and quadrupole couplings", "method": {"name": "r²SCAN+rVV10", "program": "dft", "known_error": "In our tests on 74 crystals, 83 quadrupole couplings of various elements lay typically 10% from the measured ones, and within 25% four times in five, though small ones can be far off."}, "notes": ["The gradients are for atoms at rest. Vzz is the tensor's principal value of largest size. A coupling is the size of eQVzz/h, for the isotope's tabulated quadrupole moment Q (Stone, IAEA, INDC(NDS)-0833, 2021). A site's number counts its element's sites in the structure's order.", "Spin–orbit coupling is left out, which can move the gradients at and beside Te. In our tests it moved some heavy elements' by next to nothing, and Bi's in Bi₂Se₃ by over half."], "caution": "Some of these results are doubtful; see the notes after them.", "values": {"sites": {"Y1": {"Vzz_1e21_V_per_m2": 0.43, "asymmetry": 0.0}, "Y2": {"Vzz_1e21_V_per_m2": 4.15, "asymmetry": 0.26}, "Ge": {"Vzz_1e21_V_per_m2": -0.95, "asymmetry": 0.71, "Vzz_axis": "at 61° to its shortest bond (to Y)", "isotope": "73Ge", "quadrupole_coupling_size_MHz": 4.52, "highest_NQR_line_MHz": 0.722}, "Te1": {"Vzz_1e21_V_per_m2": 1.19, "asymmetry": 0.0}, "Te2": {"Vzz_1e21_V_per_m2": 3.83, "asymmetry": 0.78}, "Se": {"Vzz_1e21_V_per_m2": 0.65, "asymmetry": 0.0}}}, "structure": {"cell": {"a": 8.429, "c": 21.133}, "sites": [["Y", "6c", 0, 0, 0.2401], ["Y", "18h", 0.1625, 0.8375, 0.0932], ["Ge", "9d", 0.5, 0, 0.5], ["Te", "3a", 0, 0, 0], ["Te", "9e", 0.5, 0, 0], ["Se", "3b", 0, 0, 0.5]], "relaxed_in": "r²SCAN+rVV10", "starting_structure": "a calculated one from the Alexandria database"}, "ground_state": {"method": "r²SCAN+rVV10", "program": "dft", "energy_above_hull_meV_per_atom": 0, "magnetic_order": "none"}, "notes_on_the_results": {"notes": ["By Löwdin's projections, Ge's p orbital along the axis of Vzz holds 1.14 electrons, and the two across it 1.16 each on average. These counts move charge from anions to cations, so they compare only between sites with like neighbours, and to about 0.03 electron. In our tests an imbalance of under 0.2 electron followed the gradient poorly.", "At Y1, Y2, Te1, Te2 and Se, a coarser mesh of k-points may change the gradient by up to a quarter, or by 0.04 × 10²¹ V/m² where it is small."]}, "run_times": {"this_property": ["r²SCAN+rVV10 single point with electric field gradients, 2 runs (16 atoms): 15 s (6×6×6 k-mesh) and 25 s (432 k-points) on 16 vCPUs (AMD EPYC).", "r²SCAN+rVV10 single point (16 atoms, 8×8×8 k-mesh): 35 s on 16 vCPUs (AMD EPYC).", "Together these used 20 vCPU-minutes."]}}